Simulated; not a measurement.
{"formula": "TiV3O7", "space_group": "P1", "property": "random alloy", "of": {"alloy": "(Ti1-xVx)4O7", "x": 0.75}, "method": {"name": "r²SCAN+U (U = 1.4 eV on Ti and 1 eV on V) on a special quasirandom cell of 44 atoms, at 0 K and without the entropy of mixing; the gap is HSE06's without spin–orbit coupling, from that cell's highest filled level to its lowest empty one", "program": "The DFT code, and icet 4.0 for the arrangement", "known_error": "In our tests on seven magnetic oxides of Ti or V, HSE06's gap was 0.9 to 2.2 eV wider than the measured one."}, "notes": ["The gap is that of one small arrangement, whose outermost levels may lie on a few atoms, so it can differ in a larger cell.", "HSE06 can hold up the moments of an open d shell, and open a false gap in a compound that is really a metal, or make a real gap far too wide.", "r²SCAN+U can choose the wrong magnetic order for an end member, or give one to a crystal that really has none.", "The cell holds only 4 Ti atoms, so it is a rough stand-in for a random alloy.", "In so small a cell the nearest of the shared sites are filled in an ordered way, and not at random.", "The distances are means over each shared site's 6 nearest atoms.", "Ti could take 8 kinds of site, and which it prefers wasn't sought.", "The formation energy is relative to Ti's fitted energy, V's fitted energy and O₂'s fitted energy.", "The TiO₂ on the hull lies 8 meV per atom below its usual form, which is in space group P4_2/mnm (COD 9001681)."], "caution": "Some of these results are doubtful; see the notes after them.", "values": {"band_gap_eV": 1.52, "mixing_energy_meV_per_atom": -26.1, "interaction_parameter_eV_per_shared_site": -0.382, "formation_energy_eV_per_atom": -2.714, "net_spin_moment_μB_per_atom": 0.45, "mean_sizes_of_spin_moments_in_atomic_spheres_μB": {"Ti": 0.07, "V": 1.29}, "density_g_per_cm3": 4.57, "volume_Å3_per_atom": 10.32, "volume_above_vegards_law_percent": 0.0, "mean_nearest_neighbour_distances_Å": {"Ti–O": 1.98, "V–O": 2.0}}, "structure": {"cell": {"a": 5.585, "b": 6.871, "c": 6.999, "alpha": 63.97, "beta": 71.19, "gamma": 76.24}, "sites": [[{"Ti": 0.25, "V": 0.75}, "1a", 0, 0, 0], [{"Ti": 0.25, "V": 0.75}, "1a", -0.0091, 1.0026, 0.5046], [{"Ti": 0.25, "V": 0.75}, "1a", 0.0845, 0.5311, 0.3417], [{"Ti": 0.25, "V": 0.75}, "1a", 0.084, 0.5319, 0.8408], [{"Ti": 0.25, "V": 0.75}, "1a", 0.4632, 0.7189, 0.3603], [{"Ti": 0.25, "V": 0.75}, "1a", 0.4638, 0.7223, 0.856], [{"Ti": 0.25, "V": 0.75}, "1a", 0.5526, 0.2587, 0.686], [{"Ti": 0.25, "V": 0.75}, "1a", 0.5486, 0.2535, 0.1895], ["O", "1a", 0.0705, 0.6826, 0.0304], ["O", "1a", 0.0964, 0.8563, 0.2987], ["O", "1a", 0.1905, 0.2286, 0.3421], ["O", "1a", 0.2426, 0.456, 0.584], ["O", "1a", 0.2945, 0.7982, 0.6177], ["O", "1a", 0.3537, 0.0183, 0.8546], ["O", "1a", 0.4401, 0.4043, 0.9022], ["O", "1a", 0.4751, 0.5707, 0.169], ["O", "1a", 0.6333, 0.966, 0.1839], ["O", "1a", 0.6756, 0.1543, 0.4459], ["O", "1a", 0.7317, 0.5159, 0.4742], ["O", "1a", 0.7999, 0.7363, 0.7327], ["O", "1a", 0.8734, 0.0947, 0.751], ["O", "1a", 0.9097, 0.2918, 0.0095]], "relaxed_in": "r²SCAN+U", "starting_structure": "one between the relaxed Ti4O7 and V4O7, both begun in the structure of Ti4O7, which is a measured one from the Crystallography Open Database"}, "ground_state": {"method": "r²SCAN+U", "program": "dft", "energy_above_hull_meV_per_atom": 18}, "notes_on_the_results": {"notes": ["Among measured and predicted phases the hull is of V3O5 (P-1) and TiO2 (I4_1/amd), and lies 44 meV per atom below the end members in this structure, from which the mixing energy is taken.", "The cell's spins were started in the ferromagnetic order that was found for V4O7, with its ions' orbitals filled as in the end members. Another cell, which was started in Ti4O7's order, gave a mixing energy of −23.6 meV per atom, at x = 0.75. No other start was tried, so a lower state may exist, and a real alloy's spins may be disordered. The mixing energy is taken from each end member's own lowest state, which for Ti4O7 is antiferromagnetic.", "A U can give moments to a compound with one d electron that really has none, as it does the metal SrVO₃, and VO₂, whose ions really pair. An end member here has similarly small moments, so the alloy's values may share that doubt.", "The structure is the supercell's average, in Ti4O7's symmetry, and the atoms lie up to 0.08 Å from its sites. A learned potential took the relaxation's first steps, and DFT finished it."]}, "run_times": {"this_property": ["The learned potential PET-MAD, first guess at the structure, which DFT may not use (22 atoms): 12 s on 4 vCPUs (AMD EPYC).", "r²SCAN+U single point, 54 runs: from 8 s (22 atoms, 36 k-points, spin-polarised) to 2.7 min (88 atoms, 25 k-points, spin-polarised, light settings) on 16 vCPUs, summing to 48 min.", "r²SCAN+U search for the lowest filling of the orbitals, 2 runs (22 atoms, 12 k-points, spin-polarised, light settings): 52 s to 2.9 min each on 4 vCPUs (AMD EPYC).", "r²SCAN+U search for the lowest filling of the orbitals, 3 runs (44 atoms, 8 k-points, spin-polarised, light settings): 28 s to 2.4 min each on 16 vCPUs, summing to 3.4 min.", "r²SCAN+U relaxation, 7 runs: from 30 s (22 atoms, 80 k-points, spin-polarised, 2 steps) to 2.7 min (22 atoms, 175 k-points, spin-polarised, 12 steps) on 16 vCPUs, summing to 11 min.", "r²SCAN+U single point with band energies, 2 runs (44 atoms, 96 k-points, spin-polarised): 2.9 min (bands at 61 k-points) and 4.7 min (bands at 189 k-points) on 16 vCPUs (AMD EPYC).", "The learned potential PET-OMat, first guess at the structure, which DFT may not use (44 atoms): 14 s on 4 vCPUs (Intel Xeon).", "r²SCAN+U single point, 61 runs: from 11 s (44 atoms, 12 k-points, spin-polarised, light settings) to 5.7 min (44 atoms, 96 k-points, spin-polarised) on 16 vCPUs, summing to 90 min.", "r²SCAN+U relaxation, 15 runs (spin-polarised): from 1.8 min (44 atoms, 45 k-points, 3 steps) to 16 min (88 atoms, 24 k-points, 10 steps) on 16 vCPUs (Intel Xeon), summing to 93 min.", "r²SCAN+U single point with band energies, 4 runs (spin-polarised): from 83 s (22 atoms, 175 k-points, bands at 53 k-points) to 8.4 min (44 atoms, 96 k-points, bands at 61 k-points) on 16 vCPUs (Intel Xeon), summing to 20 min.", "The learned potential PET-OMat, relaxations of the shaken end members, with the choice of their supercell (44 atoms): 49 s on 4 vCPUs (AMD EPYC).", "icet and the learned potential PET-OMat, search for a special quasirandom structure, and its relaxation to start DFT from (44 atoms): 74 s on 4 vCPUs (AMD EPYC).", "r²SCAN+U relaxation, unconverged, 3 runs (44 atoms, 45 k-points, spin-polarised): from 5.2 min (6 steps) to 8.6 min (7 steps) on 16 vCPUs, summing to 19 min.", "HSE06 single point with band energies (44 atoms, 18 k-points, bands at 5 k-points, spin-polarised): 2.2 min on 32 vCPUs (AMD EPYC).", "Together these used 79 vCPU-hours.", "Its runs, timed or not, include those on its pure end members."]}}